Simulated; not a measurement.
{"formula": "Ti2CoPt2CuAl2", "space_group": "P-4m2", "property": "magnetic moments under pressure", "method": {"name": "r²SCAN, from cells of slightly less and more volume with the shape and atoms relaxed, at 0 K", "program": "dft", "known_error": "In our tests of r²SCAN on three strongly magnetic metals, the net moment's fall with pressure was within 12% of the measured one in two of them, but three times too small in YFe₂, and in 29 crystals whose d ln m/d ln V was 1 or more, another meta-GGA found no magnetic order in half, and typically differed by a factor of two in the rest."}, "notes": ["The values leave out spin–orbit coupling.", "The remaining notes are on the crystal's structure and ground state.", "r²SCAN can give a metal moments that are too large, or that the real one lacks, and can choose the wrong order."], "caution": "The crystal's structure or ground state is in some doubt; see the notes after the results.", "structure": {"cell": {"a": 4.323, "c": 6.046}, "sites": [["Ti", "2g", 0, 0.5, 0.248], ["Co", "1a", 0, 0, 0], ["Pt", "1b", 0.5, 0.5, 0], ["Pt", "1d", 0, 0, 0.5], ["Cu", "1c", 0.5, 0.5, 0.5], ["Al", "2g", 0, 0.5, 0.7507]], "relaxed_in": "r²SCAN", "starting_structure": "a calculated one from the Open Quantum Materials Database"}, "values": {"log_moment_slope_with_log_volume": 0.48, "hydrostatic_bulk_modulus_GPa": 184}, "ground_state": {"method": "r²SCAN", "program": "dft", "energy_above_hull_meV_per_atom": 0, "magnetic_order": "antiferromagnetic", "kind_of_order_is_decided_in_this_method": false}, "notes_on_the_results": {"notes": ["With 2% less and more volume (steps of 0.02 in ln V), and the shape and atoms relaxed, in the same magnetic order, the pressure changes by +3.84 and −3.51 GPa, which is a bulk modulus of 184 GPa. Each 1% of volume changes a by 0.33% and c by 0.35%.", "The integral of the spin density's size, which is 0.27 μB per atom, changes by −0.96% when squeezed and by +0.95% when stretched, so d ln m/d ln V is 0.48.", "The remaining notes are on the crystal's structure and ground state.", "The magnetic order is undecided, since the lowest states are too close to rank with confidence."]}, "run_times": {"this_property": ["r²SCAN relaxation in a fixed cell, 8 runs (16 atoms, 384 k-points, spin-polarised): from 76 s (1 step) to 3.5 min (4 steps) on 16 vCPUs (Intel Xeon), summing to 19 min."]}}